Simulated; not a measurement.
{"formula": "Cu3Co9O16", "space_group": "C222", "property": "effective masses", "method": {"name": "r²SCAN+U without spin–orbit coupling or phonons, as the bare bands' conductivity masses, averaged over each edge's carriers at 300 K", "program": "The DFT code and BoltzTraP2 26.3.1"}, "notes": ["A carrier's mass is the harmonic mean over directions.", "The distance to the next band is the least at one k-point, among the states within 0.1 eV of the edge.", "The masses are averaged over magnetic domains.", "The moments are held in their order, which a real crystal may have lost at 300 K. Another order, even of nearly the same energy, can halve or double a heavy mass.", "These masses can depend strongly on the U, and with the same U two codes differed by a quarter in one of our tests. Real carriers in such a crystal may hop as small polarons, which are left out.", "The remaining notes are on the crystal's structure and ground state.", "r²SCAN binds monovalent Cu in oxides too weakly against divalent Cu and the metal, by about 0.1 eV for each Cu atom in our test against measurement. So it makes Cu₂O unstable against CuO and Cu, though the real one is stable.", "r²SCAN+U can choose the wrong magnetic order, or give one to a crystal that really has none."], "caution": "Some of these results are doubtful; see the notes after them.", "structure": {"cell": {"a": 7.64, "b": 8.244, "c": 8.246}, "sites": [["Cu", "2a", 0, 0, 0], ["Cu", "4k", 0.25, 0.25, 0.75], ["Co", "2c", 0.5, 0, 0.5], ["Co", "8l", 0.1257, 0.3754, 0.1248], ["Co", "8l", 0.1241, 0.1256, 0.3746], ["O", "8l", 0.1238, 0.3939, 0.8939], ["O", "8l", 0.1248, 0.106, 0.6059], ["O", "8l", 0.1303, 0.3576, 0.3567], ["O", "8l", 0.1253, 0.1444, 0.1436]], "relaxed_in": "r²SCAN+U (U = 2.3 eV on Co)", "starting_structure": "a calculated one from the Materials Project"}, "values": {"electron_mass_mₑ": 34, "electron_masses_by_direction_mₑ": {"along c": 22, "along a": 47, "along b": 47}, "electron_density_of_states_mass_mₑ": 16, "effective_density_of_conduction_states_at_300_K_per_cm3": 1.6e+21, "distance_to_the_next_conduction_band_of_its_spin_eV": 0.01, "hole_mass_mₑ": 6.7, "hole_masses_by_direction_mₑ": {"along b": 4.7, "along c": 6.2, "along a": 13}, "hole_density_of_states_mass_mₑ": 9.8, "effective_density_of_valence_states_at_300_K_per_cm3": 7.7e+20, "distance_to_the_next_valence_band_of_its_spin_eV": 0.0}, "ground_state": {"method": "r²SCAN+U", "program": "dft", "energy_above_hull_meV_per_atom": 17, "magnetic_order": "antiferromagnetic"}, "notes_on_the_results": {"notes": ["The gap of these bands, 0.61 eV, is well under HSE06's, 2.46, but HSE06 can overstate the gaps of such compounds, so either may be the nearer.", "The magnetic cell is twice as large as the crystal's primitive cell. That folds the bands, so the next band can be the same one, brought from another wavevector.", "The remaining notes are on the crystal's structure and ground state.", "By learned potentials' estimate, a mixture with Cu₅Co₁₉O₃₂ (structure by analogy, space group R3m), which is not calculated here, lies about 3 meV per atom below the lowest calculated mixture of competing phases. That is too little for an estimate to count, so the energy above the hull may be too low. The estimate rests on a structure that a learned potential relaxed, and DFT didn't.", "In its magnetic order, a distortion strains the crystal by up to 0.2% and shifts atoms by up to 0.02 Å, which is averaged out in the structure that is given.", "The crystal has moments on Cu, which has no U, and in our tests on such compounds the gap in r²SCAN+U was typically a third of HSE06's."], "on_the_method": {"known_error": "We have no test on magnets or on bands as narrow as its electrons' and holes', whose masses depend strongly on the functional and the U, and whose real carriers often hop as small polarons."}}, "run_times": {"this_property": ["r²SCAN+U single point with band energies, 8 runs (56 atoms, 84 k-points, spin-polarised): from 2.5 min (bands at 2 k-points) to 8.6 min (bands at 160 k-points) on 16 vCPUs (AMD EPYC), summing to 54 min.", "BoltzTraP2, band interpolation and Boltzmann transport (56 atoms, 28 bands, 325 irreducible k-points): 5 s on 4 vCPUs (AMD EPYC).", "Together these used 14 vCPU-hours."]}}